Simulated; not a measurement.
{"property": "capture of carriers at a defect's level", "host": "Hf₀.₅Zr₀.₅O₂ in hafnia's polar orthorhombic form, with Hf and Zr in alternate (001) planes", "formula": "HfZrO4", "space_group": "Pc", "defect": "F on a site of O next to Ta on a site of Hf", "symbol": "F_O–Ta_Hf", "level": "(-1/-2)", "lies_on": "site 3 of O's 4 kinds (2 Hf and 2 Zr at a mean 2.19 Å in the crystal)", "series": ["Capture at the levels of F_O–Ta_Hf in Hf₀.₅Zr₀.₅O₂ in hafnia's polar orthorhombic form, with Hf and Zr in alternate (001) planes", "Capture at the (-1/-2) level of F_O in Hf₀.₅Zr₀.₅O₂ in hafnia's polar orthorhombic form, with Hf and Zr in alternate (001) planes, alone and with a neighbouring defect", "Capture at the (-1/-2) level of Ta_Hf in Hf₀.₅Zr₀.₅O₂ in hafnia's polar orthorhombic form, with Hf and Zr in alternate (001) planes, alone and with a neighbouring defect"], "method": "Every value is calculated by DFT, and not measured, in our plane-wave PAW DFT code. Each is under its method's name: the screened hybrid HSE06; DD-r²SCAN, which is r²SCAN with a share of 1/ε∞ = 0.205 of unscreened exact exchange; the middle-range hybrid HISS; or plain r²SCAN, whose gap is too narrow. The cell has 144 sites, on r²SCAN's lattice, with one mean-value k-point and smooth cutoffs centred on 510 eV (HSE06 and HISS) and 570 eV (DD-r²SCAN and r²SCAN). Each charge's start came from a search of many sites, shapes and spins in r²SCAN and HSE06, on an earlier build. HSE06 relaxed those starts. To find two states that a downhill path joins, one charge's structure is then given the other charge and relaxed. Each method relaxed both states at those spins, and followed each along the line through the minima, with closed shells kept unpolarised. Lower electronic states were searched for at both minima's structures, and not at the other points. The points take a looser SCF tolerance than the default, which moved a test's energy by under 0.2 meV. Where the carrier leaves its orbital on the defect, the difference of the two curves is extended as a straight line. Levels have Kumagai and Oba's correction (Phys. Rev. B 89, 195205), and count from that method's own band edges. The ions beyond the cell are added, as a second vibration that a point charge displaces, to the relaxation energies, Huang–Rhys factors, light, barriers and cross-sections. Cross-sections follow Alkauskas, Yan and Van de Walle (Phys. Rev. B 90, 075202), on each method's anharmonic curves. All take HSE06's electron–phonon coupling with the bands within 26 meV of the edge, uncorrected for the cell's charge, and a point charge's Sommerfeld factor at HSE06's harmonic mean mass. That analysis is by our own code. There is no spin–orbit coupling, dispersion term, vibrational entropy or narrowing of the gap by vibrations.", "lab_check": {"result": "This kind missed most of the marks that were set before it was compared with measurements. Only its levels passed. The figures are HSE06's, mostly for Si, Ge and GaN, and no gate oxide or silicon nitride was checked.", "levels": "Passed in HSE06 and DD-r²SCAN, and missed in the other two. 55 of 57 were found, and missed by 0.13 eV on average (10% of the gap), and by up to 0.67. DD-r²SCAN's missed by 0.13, HISS's by 0.18 and r²SCAN's by 0.28. Differences within a host missed by 0.14 eV, which is 90% of their mean size, though those over 0.2 eV had the right sign in 93% of pairs. The only three in oxides (Ga₂O₃ and ZnO) were all about 0.4 eV too shallow (34 to 71% of their depth). HSE06's gaps of GaN and AlN are 8% too narrow, and the other hybrids' 5 to 16% too wide. Oxides' gaps may be further off.", "relaxation_energies": "Missed. 20 were too large by 0.17 eV on average (53% of the measured mean), as an offset and not a factor, and the other hybrids' were larger still. In GaN about 0.07 eV of that comes from how the measured ones are defined. Changes within a host were good to 28%, and those over 0.1 eV had the right sign in 96% of pairs. Ten phonon energies were 37% too low, largely as they leave out the ions beyond the cell.", "light": "Missed. All 16 energies were too low, by 0.45 eV on average (17%; DD-r²SCAN's missed by 12% and HISS's by 11%) and by up to 1.3 in ZnO, though changes over 0.2 eV within a host all had the right sign. Ten widths in GaN were within 11% on average, but their order was unreliable.", "cross_sections": "Missed badly. 30 of 44 got a value. The 16 that release under three times their relaxation energy were off by a median factor of 10, and by up to 10⁵. The other 14 were off by a median factor of about 6,000, and by up to 10¹⁰ or more, nearly all too low, as were all 7 at attractive centres.", "barriers": "Missed. The cross-sections' own had a value for only 11, which missed by 0.02 eV on average, or as much as their size. Of the 16 classical barriers on the curves, 8 were under 0.1 eV, and the rest were 0.12 to 2.3 eV. So a high barrier or a small cross-section here doesn't show that the real capture is slow."}, "known_error": "A random sample, of 69 levels of 25 defects, was repeated in HSE06 in a cell about twice as large, at one k-point. In gaps over 2 eV the levels moved by 0.3% of the gap on average, the relaxation energies by 1.5% of their mean and the barriers by 5% of theirs. In narrower gaps those were 1.3%, 7% and 27%, the last mostly in a few cases. Cross-sections typically moved under twofold, but at worst by over 10⁵ (in Ge). By the later, fuller set of those repeats, about one in nine distances between the minima, and one in seven Huang–Rhys factors, moved by 10% or more. Searching 26 crossings in all coordinates changed their barriers by about 20% of their mean, and lowered 5 by over 0.1 eV. In a small cell, VASP's HSE06 repeated 172 sums of the two relaxation energies to 0.3% of their mean in the wider gaps, and to 0.5% in the narrower. In one more it ended in another electronic state, and was 55% higher. A barrier that rests on an extended curve is rough. Searching 61 defects again, with three times the random moves, found a lower state at 7 of their 183 stable charges (4%).", "definitions": "Q is the mass-weighted distance along the straight line from the higher charge's minimum (x = 0) to the lower's (x = 1). A charge's relaxation energy is its energy at the other's structure above its own minimum. Its phonon energy is from the cell's curvature along Q about that minimum, and its Huang–Rhys factor counts the phonons in its relaxation. A barrier on the curves is the least classical energy at which the two states meet, with the carrier at its band's edge. Tunnelling or a crossing off the line can make a real activation energy far lower, and a repulsive centre's field adds to it. Marcus's is (released − λ)²/4λ, for the mean relaxation energy λ, where the two are within twofold. A capture is inverted if it releases more than the final charge's relaxation energy. Light's energies are vertical ones, between the level and that band's edge. They're given where they lie in the gap and both charges keep the carrier on the defect, and don't show that it glows. A width is at half height, for a Gaussian. It takes one vibration along the line for all those in the cell, and so is narrower than they would give wherever soft and stiff ones both take part. A cross-section is for direct capture by many phonons alone, into one final structure, and is the coefficient over √(3kT/m), with the density-of-states mass. It leaves out capture through excited or hydrogen-like states, other vibrations, Auger capture and light, so a real one can be far larger. The carrier is taken to be in its band, though many oxides trap holes by themselves. A host's atom between the sites, with an empty site beside it, has sometimes just swung aside by about 1 Å, with its bonds whole. A small v is a vacancy.", "notes_with_values_in_HSE06_unless_they_name_another_method": ["In this host HSE06 traps a hole with no defect, about 0.35 eV from its band's edge. So a defect binds one only by as much as its level is deeper than that.", "Some of these results are doubtful; see the notes after them."], "band_gap_eV": {"HSE06": 5.62, "DD-r²SCAN": 6.33, "HISS": 6.49, "r²SCAN": 4.47}, "level_above_valence_band_eV": {"HSE06": 4.83, "DD-r²SCAN": 5.29, "HISS": 5.61, "r²SCAN": 4.02}, "distance_between_the_minima_u½Å": {"HSE06": 4.66, "DD-r²SCAN": 4.75, "HISS": 4.83, "r²SCAN": 4.63}, "longest_move_of_an_atom_Å": {"HSE06": 0.29, "DD-r²SCAN": 0.29, "HISS": 0.3, "r²SCAN": 0.29}, "part_of_each_relaxation_energy_from_ions_beyond_the_cell_eV": 0.29, "states": [{"charge": -1, "net_spin_μB": 1, "structure_in_HSE06": "One F lies on a 4-fold site of O, with 2 Zr at 2.16 to 2.33 Å, 1 Hf at 2.21 Å and 6 O at 2.46 to 2.78 Å. One Ta lies 0.79 Å from a 7-fold site of Hf, with 6 O at 1.99 to 2.42 Å and 1 Zr at 2.91 Å. Those two atoms are 3.08 Å apart. Of the host's other atoms, these have drawn together: O–Hf from 3.44 to 2.49 Å.", "relaxation_energy_eV": {"HSE06": 1.04, "DD-r²SCAN": 1.08, "HISS": 1.16, "r²SCAN": 0.95}, "phonon_energy_meV": {"HSE06": 20, "DD-r²SCAN": 20, "HISS": 21, "r²SCAN": 19}, "Huang_Rhys_factor": {"HSE06": 42.0, "DD-r²SCAN": 43.0, "HISS": 46.0, "r²SCAN": 39.0}}, {"charge": -2, "net_spin_μB": 0, "structure_in_HSE06": "One F lies on a 4-fold site of O, with 2 Zr at 2.15 to 2.35 Å, 1 Hf at 2.20 Å and 6 O at 2.46 to 2.77 Å. One Ta lies 0.78 Å from a 7-fold site of Hf, with 6 O at 2.02 to 2.57 Å and 1 Zr at 2.92 Å. Those two atoms are 3.09 Å apart. Of the host's other atoms, these have drawn together: O–Hf from 3.44 to 2.43 Å.", "relaxation_is_a_rough_one_from_an_extended_curve_in": "r²SCAN", "relaxation_energy_eV": {"HSE06": 1.05, "DD-r²SCAN": 1.11, "HISS": 1.21, "r²SCAN": 0.92}, "phonon_energy_meV": {"HSE06": 20, "DD-r²SCAN": 20, "HISS": 21, "r²SCAN": 19}, "Huang_Rhys_factor": {"HSE06": 42.0, "DD-r²SCAN": 44.0, "HISS": 47.0, "r²SCAN": 38.0}}], "electron_capture": {"reaction": "F_O–Ta_Hf(-1) + e⁻ → F_O–Ta_Hf(-2)", "centre": "repulsive", "energy_released_eV": {"HSE06": 0.79, "DD-r²SCAN": 1.04, "HISS": 0.89, "r²SCAN": 0.44}, "barrier_on_the_curves_eV": {"HSE06": 0.02, "DD-r²SCAN": 0.0, "HISS": 0.03, "r²SCAN": 0.08}, "Marcus's_barrier_eV": {"HSE06": 0.02, "DD-r²SCAN": 0.0, "HISS": 0.02, "r²SCAN": 0.07}, "absorbed_light_that_frees_the_carrier_eV": {"HSE06": 1.83, "DD-r²SCAN": 2.12, "HISS": 2.05, "r²SCAN": 1.39}, "direct_multiphonon_cross_section_at_300_K_cm²": {"HSE06": 2.8e-16, "DD-r²SCAN": 5.8e-16, "HISS": 2.2e-16, "r²SCAN": 3.6e-17}, "its_range_among_the_hybrids_in_decades": 0.4, "in_HSE06": {"coupling_eV_per_u½Å": 0.024, "coupling_taken_at": "F_O–Ta_Hf(-2)", "Sommerfeld_factor_at_300_K": 0.015, "coefficient_at_300_K_cm³_per_s": 2.5e-09, "cross_section_cm²": {"150 K": 8.4e-17, "450 K": 4.6e-16}, "its_activation_energy_near_300_K_eV": 0.04}}, "hole_capture": {"reaction": "F_O–Ta_Hf(-2) + h⁺ → F_O–Ta_Hf(-1)", "centre": "attractive", "energy_released_eV": {"HSE06": 4.83, "DD-r²SCAN": 5.29, "HISS": 5.61, "r²SCAN": 4.02}, "barrier_rests_on_an_extended_curve_in": "HSE06, DD-r²SCAN, HISS and r²SCAN", "barrier_on_the_curves_eV": {"HSE06": "over 2.5", "DD-r²SCAN": "over 2.5", "HISS": "over 2.5", "r²SCAN": "over 2.5"}, "Marcus's_barrier_eV": {"HSE06": "over 2.5", "DD-r²SCAN": "over 2.5", "HISS": "over 2.5", "r²SCAN": "over 2.5"}, "emitted_light_eV": {"HSE06": 3.78, "DD-r²SCAN": 4.21, "HISS": 4.45, "r²SCAN": 3.07}, "its_width_at_0_K_eV": {"HSE06": 0.43, "DD-r²SCAN": 0.43, "HISS": 0.44, "r²SCAN": 0.42}, "doubts_on_the_cross_section": "In HSE06 the capture releases over three times its relaxation energy, where one vibration gives far too little, and other routes usually take over. An attractive centre often captures much faster through its hydrogen-like states.", "direct_multiphonon_cross_section_at_300_K_cm²": {"HSE06": "under 1e-24", "DD-r²SCAN": "under 1e-24", "HISS": "under 1e-24", "r²SCAN": "under 1e-24"}, "in_HSE06": {"coupling_eV_per_u½Å": 0.018, "coupling_taken_at": "F_O–Ta_Hf(-1)", "Sommerfeld_factor_at_300_K": 18.0}}, "agreement_between_methods": {"the_level_lies": {"in the gap's upper half": "HSE06, DD-r²SCAN, HISS and r²SCAN"}, "the_lower_barrier_on_the_curves_is": {"the electron's": "HSE06, DD-r²SCAN, HISS and r²SCAN"}, "the_electron's_capture_is": {"not inverted": "HSE06, DD-r²SCAN, HISS and r²SCAN"}, "the_hole's_capture_is": {"inverted": "HSE06, DD-r²SCAN, HISS and r²SCAN"}, "range_of_λ_among_the_hybrids_as_percent_of_its_mean": 12}, "atoms_in_HSE06": {"orbital_that_takes_the_carrier": "By Löwdin's projections at x = 0.5 and one k-point, which can make like atoms differ, it has 45% on Ta1 (mostly d), 17% on Zr4 (mostly d), 9% on Hf2 (mostly d) and 6% on Zr3 (mostly d), and 5% on the half of the atoms that is furthest from the defect.", "bonds_and_near_distances_that_change_most_Å_from_-1_to_-2": ["Hf2–O13 2.220 → 2.638", "O6–Ta1 2.424 → 2.571", "O12–Hf2 2.295 → 2.421", "O11–Hf2 2.249 → 2.374", "Zr5–O10 2.204 → 2.107", "O13–Hf3 2.271 → 2.174"], "columns": "atom | place at x = 0, in Å from the defect's middle | move to x = 1, in Å | moments at x = 0 and 1, in μB | Bader charges likewise", "nearest_atoms": ["F1 | 0.58 -1.07 -0.94 | 0.02 -0.03 -0.03 | 0.00 0.00 | -0.82 -0.82", "Ta1 | -0.58 1.07 0.94 | 0.09 -0.01 0.00 | 0.58 0.00 | 1.94 1.70", "O1 | -1.50 2.16 -0.45 | 0.00 0.00 0.03 | 0.01 0.00 | -1.35 -1.36", "O2 | 1.03 1.45 -0.33 | -0.08 -0.02 -0.15 | 0.04 0.00 | -1.38 -1.36", "O3 | -0.23 1.18 3.00 | -0.09 -0.04 0.03 | 0.04 0.00 | -1.36 -1.35", "Zr1 | -0.99 -1.87 -2.18 | -0.01 0.00 -0.01 | 0.00 0.00 | 2.75 2.75", "O4 | -1.94 -0.47 1.63 | 0.00 0.01 -0.01 | 0.01 0.00 | -1.37 -1.37", "Hf1 | 2.10 -1.87 0.46 | 0.00 0.01 -0.02 | 0.00 0.00 | 2.79 2.79", "O5 | 0.68 -0.74 1.59 | -0.03 -0.04 -0.02 | 0.02 0.00 | -1.39 -1.39", "Zr2 | 1.73 0.56 -2.14 | -0.01 0.00 -0.04 | 0.02 0.00 | 2.74 2.73", "O6 | -2.50 2.07 2.04 | -0.05 0.04 0.04 | 0.01 0.00 | -1.38 -1.38", "O7 | 0.69 -0.81 -3.39 | -0.01 0.00 -0.03 | 0.00 0.00 | -1.39 -1.39", "O8 | 3.07 -0.49 -0.85 | 0.00 0.01 -0.02 | 0.00 0.00 | -1.39 -1.40", "O9 | 1.21 -3.56 -0.29 | 0.01 -0.01 0.01 | 0.00 0.00 | -1.38 -1.38", "Zr3 | -0.80 3.19 2.93 | -0.01 -0.01 0.00 | -0.01 0.00 | 2.45 2.44", "Zr4 | 1.75 0.48 3.00 | -0.07 0.05 -0.04 | 0.12 0.00 | 2.66 2.49", "Hf2 | 1.96 3.15 0.47 | -0.11 -0.20 0.18 | 0.06 0.00 | 2.71 2.47", "O10 | 2.51 2.23 2.29 | 0.06 0.08 0.20 | 0.02 0.00 | -1.39 -1.39", "O11 | 0.46 4.19 -0.84 | 0.01 -0.01 0.01 | 0.00 0.00 | -1.40 -1.40", "O12 | 3.34 4.54 1.67 | 0.00 0.02 0.01 | 0.00 0.00 | -1.38 -1.38", "O13 | 3.08 4.54 -0.85 | 0.10 0.08 -0.05 | 0.00 0.00 | -1.39 -1.38", "Zr5 | 4.38 3.21 2.94 | 0.03 0.03 0.01 | 0.01 0.00 | 2.73 2.72", "Hf3 | 4.68 5.56 0.40 | -0.01 -0.01 -0.01 | 0.00 0.00 | 2.77 2.77"]}, "curves_in_HSE06": {"columns": "x | Q in u½Å | the cell's energy in eV above its own minimum, of F_O–Ta_Hf(-1) | of F_O–Ta_Hf(-2). Brackets mark a point that the curve leaves out, as one charge's electrons are changing their state there or before it, and a dash one that wasn't obtained.", "points": ["-1.17 | -5.43 | 2.669 | –", "-0.93 | -4.35 | 1.461 | –", "-0.68 | -3.16 | 0.656 | (1.950)", "-0.40 | -1.87 | 0.197 | (1.384)", "0.00 | 0.00 | 0.000 | 0.762", "0.25 | 1.16 | 0.057 | 0.458", "0.50 | 2.33 | 0.210 | 0.219", "0.75 | 3.49 | 0.443 | 0.059", "1.00 | 4.66 | 0.757 | 0.000", "1.39 | 6.48 | 1.462 | 0.174", "1.72 | 7.99 | 2.330 | 0.626", "2.04 | 9.50 | (3.540) | 1.422", "2.37 | 11.03 | (5.160) | 2.621"]}, "host_crystal": {"primitive_cell_Å": ["0.0000 5.0511 0.0000", "-0.0077 0.0000 5.0781", "5.2654 0.0000 -0.0080"], "supercell_matrix": [[-2, 1, -1], [1, -2, -1], [-1, -2, 1]], "nearest_image_Å": 12.5, "means_over_directions_in_r²SCAN": {"optical_permittivity": 4.88, "static_permittivity": 23.6, "mean_longitudinal_optical_phonon_meV": 83}, "masses_of_one_band_and_valley_in_HSE06": {"electron": {"density_of_states": 1.8, "harmonic_mean": 1.8}, "hole": {"density_of_states": 2.5, "harmonic_mean": 1.7}}}, "notes_on_the_results": {"notes_with_values_in_HSE06_unless_they_name_another_method": ["F_O–Ta_Hf(-1) is never the lowest charge (a negative U), by at least 0.07 eV: +1 and -2 are equal at 4.90 eV from the valence band's edge, though their lowest states and its own aren't all on one kind of site."]}, "run_times": ["HSE06 relaxation and search for lower electronic states in our DFT code, 3 runs (144 atoms): 33 to 54 s each on one H100.", "HSE06 in our DFT code: both charges' relaxations, the points of both curves, and the searches for lower electronic states (144 atoms): 250 s on one H100.", "HSE06 relaxation of the perfect supercell, and band edges in the primitive cell, in our DFT code (144 atoms): 24 s on one H200.", "HSE06 electron–phonon couplings with the band edges in our DFT code (144 atoms): 164 s on one H100.", "DD-r²SCAN in our DFT code: both charges' relaxations, the points of both curves, and the searches for lower electronic states (144 atoms): 457 s on one H100.", "DD-r²SCAN relaxation of the perfect supercell, and band edges in the primitive cell, in our DFT code (144 atoms): 31 s on one H200.", "HISS in our DFT code: both charges' relaxations, the points of both curves, and the searches for lower electronic states (144 atoms): 432 s on one H100.", "HISS relaxation of the perfect supercell, and band edges in the primitive cell, in our DFT code (144 atoms): 34 s on one H200.", "r²SCAN in our DFT code: both charges' relaxations, the points of both curves, and the searches for lower electronic states (144 atoms): 1,673 s on 32 vCPUs (AMD EPYC 9755).", "r²SCAN relaxation of the perfect supercell, and band edges in the primitive cell, in our DFT code (144 atoms): 30 s on 32 vCPUs (AMD EPYC)."]}